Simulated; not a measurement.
{"formula": "Tb2SiCl2", "space_group": "P-3m1", "property": "point defect", "of": {"defect": "N on Si's site"}, "method": {"name": "HSE06 supercell at one k-point, with the atoms held where r²SCAN+rVV10 left them after a search in PBEsol, and corrected for its size", "program": "VASP 6.6.1, with our DFT code for the band gap and the permittivities, and pydefect 0.10.1 for the correction", "known_error": "Twenty donors' levels were 0.13 eV from measured ones on average, but the eight deeper than 0.1 eV were 0.3 off and the worst 1.2; those tests had no host whose gap r²SCAN closes."}, "notes": ["Charges from +1 to −1 were calculated, in a supercell of 50 atoms whose images lie 10.7 Å apart. There, at one mean-value k-point, away from Γ, VASP relaxed nine defect structures with PBEsol, and then, with r²SCAN+rVV10, the best at each charge that the defect held. A relaxation stops, often at its first step in the second functional, once it is predicted to gain under 4 meV more in the first or 8 meV in the second, and that gain is counted. One that runs out of steps may have up to 50 meV left. The size correction (after Kumagai and Oba) uses a static permittivity of 6 to 36 by axis, from our DFT code's perturbation theory with r²SCAN. That functional gives this crystal next to no gap, so the permittivity is a rough one, from a coarse k-mesh that avoids the points of high symmetry.", "A shallow level's depth isn't the hybrid's own, since the model takes its mass and permittivity from the study in r²SCAN.", "The remaining notes are on the crystal's structure and ground state.", "Tb is calculated as trivalent, with its 4f electrons held in the core, so their moment and levels are left out. Its PAW file is pslibrary's, regenerated with an added f projector that was set by agreement with VASP."], "caution": "Some of these results are doubtful; see the notes after them.", "structure": {"cell": {"a": 4.056, "c": 9.167}, "sites": [["Tb", "2d", "1/3", "2/3", 0.1772], ["Si", "1a", 0, 0, 0], ["Cl", "2d", "1/3", "2/3", 0.6533]], "relaxed_in": "r²SCAN+rVV10", "starting_structure": "a calculated one from the Open Quantum Materials Database"}, "values": {"host_band_gap_eV": 0.19, "stable_charges": [1, 0], "transition_levels": [{"charges": "+1/0", "above_valence_band_eV": 0.19, "below_conduction_band_eV": 0.0, "kind": "shallow donor"}]}, "ground_state": {"method": "r²SCAN+rVV10", "program": "our DFT code", "energy_above_hull_meV_per_atom": 0, "magnetic_order_without_4f_moments": "none"}, "notes_on_the_results": {"notes": ["VASP then ran HSE06 on two of the defect's structures and on the perfect cell, with the atoms held. Those are the states that were stable in r²SCAN or might become so, and the hybrid hasn't tested any other charge. The valence-band top is the perfect cell's highest level, moved by r²SCAN's step from its k-point to the true top, and the gap of 0.2 eV is HSE06's by our DFT code. The 4f electrons of Tb are held in the core, so any band edge, level or trapping that they would bring is left out.", "As the Fermi level rises through the gap, the defect's charge goes from +1 to 0. (+1/0) is shallow: no deeper state of its electron was found, and a hydrogen-like model with a calculated band mass of 0.25 free-electron masses binds it by under 0.01 eV. No negative state was found to be stable in the gap.", "Counting from the valence-band top, the study from r²SCAN+rVV10's energies, in the same gap, has (+1/0) shallow, under 0.01 eV from the conduction-band bottom by a hydrogen-like model.", "At a charge of +1, it has 6 Tb at 2.59 to 2.68 Å, where Si had 6 Tb at 2.85 Å.", "In HSE06 some of the charge is in a band at a charge of 0, so that state is left out.", "At a charge of −1 the extra electrons spread widely from each of the search's usual starting structures that settled in PBEsol, whose conduction band lies too low. So three distorted starting structures were relaxed again at a k-point where that band lies 0.07 eV higher. None gave a settled structure with those electrons localised in the gap. A DX centre isn't ruled out.", "These further numbers aren't settled. A state at a charge of 0 isn't counted, since some of the charge is in a band. If it is counted, then by HSE06's own states, at +1 and 0, (+1/0) lies 0.29 eV inside the conduction band. The energy of so spread an electron depends on the cell. At its one k-point, the perfect crystal's lowest empty level lies 0.59 eV above the conduction-band bottom, and the electron gains up to 0.10 eV by exchange with itself.", "With so narrow a gap in r²SCAN the bands are far from parabolic, so the band mass is rough, and so is a shallow level's depth. Only the nearest neighbours are listed, so longer bonds may be left out.", "In r²SCAN+rVV10 the crystal's bands meet or nearly do, so its step to the valence-band top is rough.", "The remaining notes are on the crystal's structure and ground state.", "The ground state's bands, in r²SCAN+rVV10, touch or overlap only slightly, and that functional can close a real gap."]}, "run_times": {"this_property": ["Our DFT code, r²SCAN single point, 2 runs (5 atoms): 5 s (72 k-points) and 11 s (882 k-points) on 4 vCPUs (Intel Xeon).", "Our DFT code, r²SCAN single point with band energies, 3 runs (5 atoms): from 5 s (196 k-points, bands at 4 k-points) to 18 s (450 k-points, bands at 207 k-points) on 4 vCPUs (Intel Xeon), summing to 30 s.", "Our DFT code, r²SCAN single point with band energies (5 atoms, 450 k-points, bands at 640 k-points): 15 s on 16 vCPUs (Intel Xeon).", "Our DFT code, HSE06 single point (5 atoms, 144 k-points): 20 s on 16 vCPUs (Intel Xeon).", "Our DFT code, HSE06 single point with band energies (5 atoms, 144 k-points, bands at 6 k-points): 51 s on 16 vCPUs (Intel Xeon).", "Our DFT code, r²SCAN DFPT permittivity and Born charges with their ground state (5 atoms, 81 k-points): 1.9 min on 4 vCPUs (Intel Xeon).", "Our DFT code, r²SCAN DFPT Γ-point phonons with their ground state (5 atoms, 81 k-points): 2.8 min on 4 vCPUs (Intel Xeon).", "pydefect, finite-size charge corrections, 9 runs: 2 to 3 s each on 4 vCPUs (AMD EPYC), summing to 19 s.", "Its runs, timed or not, include those on the perfect crystal, and the semilocal search for the defect's structures."]}}